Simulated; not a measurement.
{"formula": "NpCuPO", "space_group": "P4/nmm", "property": "electric field gradients and quadrupole couplings", "method": {"name": "r²SCAN", "program": "dft", "known_error": "In our tests on 74 crystals, none a known magnet or with a U, 83 quadrupole couplings lay typically 10% from the measured ones, but small ones can be far off, and in four salts with nearly degenerate d orbitals Fe's Mössbauer splittings were mostly 1.6 to 3 times too large."}, "notes": ["The gradients are for atoms at rest. Vzz is the tensor's principal value of largest size. A coupling is the size of eQVzz/h, for the isotope's tabulated quadrupole moment Q (Stone, IAEA, INDC(NDS)-0833, 2021).", "Spin–orbit coupling is left out, which can move the gradients at and beside Np. In our tests it moved some heavy elements' by next to nothing, and Bi's in Bi₂Se₃ by over half.", "The gradients are those of the magnetic state, whose order, uneven filling of the orbitals or slight distortion can give a site a gradient or an asymmetry that the structure's symmetry forbids. Where it makes a site's atoms differ, the largest is given. An NQR line leaves out the hyperfine field of that order, which would split it.", "The remaining notes are on the crystal's structure and ground state.", "A partly filled 5f shell has several states in r²SCAN, and a calculation can end in one that is up to 0.1 eV per atom above the lowest, with another gap and another ranking of the magnetic orders. In our tests, r²SCAN's volumes for metals with moments on uranium, plutonium or americium ran from 6% too small to 15% too large.", "The ground state's moments on neptunium are the spins alone, without the orbital moments that spin–orbit coupling brings. The real moments on neptunium, and their order, may be quite different, and in many such metals they vanish.", "DFT can miss strong correlation in the 5f bands of neptunium, so the real states at the Fermi level may be quite different.", "r²SCAN can give a metal moments that are too large, or that the real one lacks, and can choose the wrong order."], "caution": "Some of these results are doubtful; see the notes after them.", "structure": {"origin_choice": 2, "cell": {"a": 3.797, "c": 8.231}, "sites": [["Np", "2c", 0.25, 0.25, 0.3397], ["Cu", "2a", 0.75, 0.25, 0], ["P", "2c", 0.25, 0.25, 0.8283], ["O", "2b", 0.75, 0.25, 0.5]], "relaxed_in": "r²SCAN", "starting_structure": "a measured one from the Crystallography Open Database"}, "values": {"sites": {"Np": {"Vzz_1e21_V_per_m2": null}, "Cu": {"Vzz_1e21_V_per_m2": 1.16, "asymmetry": 0.16, "Vzz_axis": "along c", "isotope": "63Cu", "quadrupole_coupling_size_MHz": 6.17, "highest_NQR_line_MHz": 3.1}, "P": {"Vzz_1e21_V_per_m2": -1.05, "asymmetry": 0.23}, "O": {"Vzz_1e21_V_per_m2": -0.78, "asymmetry": 0.17, "isotope": "17O", "quadrupole_coupling_size_MHz": 0.486, "highest_NQR_line_MHz": 0.145}}}, "ground_state": {"method": "r²SCAN", "program": "dft", "energy_above_hull_meV_per_atom": 0, "magnetic_order": "antiferromagnetic"}, "notes_on_the_results": {"notes": ["In 10²¹ V/m², Vzz comes out as +5.16 (asymmetry 0.64) at Np. That isn't given as a value, since the f shell may be partly filled, and this calculation can't be relied on for which of its orbitals are filled.", "By Löwdin's projections, Cu's d orbitals hold 9.70 electrons, and dxy + dx²−y² − (dxz + dyz)/2 − dz² is +0.03, with z along the axis of Vzz. These counts move charge from anions to cations, so they compare only between sites with like neighbours, and to about 0.03 electron. A positive imbalance makes Vzz more positive, but uneven p orbitals, which aren't counted, often outweigh it.", "At P and O, a coarser mesh of k-points may change the gradient by up to a quarter, or by 0.04 × 10²¹ V/m² where it is small.", "The remaining notes are on the crystal's structure and ground state.", "A distortion to a lower symmetry strains the crystal by up to 0.4% and shifts atoms by up to 0.02 Å, which is averaged out in the structure that is given.", "The ground state's bands, in r²SCAN, touch or overlap only slightly, and that functional can close a real gap."]}, "run_times": {"this_property": ["r²SCAN single point with electric field gradients, 2 runs (16 atoms, spin-polarised): 2.3 min (400 k-points) and 4.6 min (780 k-points) on 16 vCPUs (AMD EPYC).", "r²SCAN single point (16 atoms, 396 k-points, spin-polarised): 2.4 min on 16 vCPUs (AMD EPYC).", "Together these used 2.5 vCPU-hours."]}}